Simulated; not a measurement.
{"formula": "CdSnSbAs", "space_group": "I2_12_12_1", "property": "Seebeck coefficient against doping and temperature", "of": {"carriers": "holes"}, "method": {"name": "Boltzmann equation at a constant relaxation time, on r²SCAN's bands with spin–orbit coupling and without rVV10", "program": "The DFT code and BoltzTraP2 26.3.1", "known_error": "In our tests on six undoped semimetals at 300 K, it had the wrong sign in four, and missed the measured coefficients by 9 to 177 μV/K. In later tests with the DFT code on ScAs and WSi₂, whose bands overlap by over 1 eV, it had the right signs, and missed their small coefficients by up to 7 μV/K. In our tests on 18 doped crystals with gaps under 1 eV in r²SCAN, it missed 76 measured coefficients by 24 μV/K in the median, and nine in ten by under 100."}, "notes": ["BoltzTraP2 interpolated the bands from 274 k-points that symmetry leaves distinct, and misses further points near the edges by about 2 meV.", "The undoped values hang on the gap, and the coefficient above all on the assumption that electrons and holes have the same relaxation time.", "Each mass is that of one parabolic band with as many holes and the same conductivity or Seebeck coefficient. Those are of the holes alone, and count the undoped crystal's own among them.", "The values without an axis are for grains of all orientations side by side.", "While one sign of carrier conducts, the coefficient depends on how the relaxation time changes with energy, and not on its length. The second set of values has scattering in proportion to the density of states, which in doped crystals missed measurements by more, nearly always falling short, and sometimes had the wrong sign.", "Doping only moves the Fermi level in the static crystal's bands, which is crude at 10²¹ per cm³. Phonon drag and polarons are left out, and whether the crystal can be so doped or so heated isn't calculated."], "caution": "Some of these results are doubtful; see the notes after them.", "values": {"net_doping_per_cm3": [1e+18, 1e+19, 1e+20, 1e+21], "seebeck_coefficient_microvolt_per_K": {"300 K": [-17, 171, 83, 33], "600 K": [-57, 74, 149, 66], "900 K": [-76, -16, 180, 96]}, "seebeck_coefficient_with_scattering_by_density_of_states_microvolt_per_K": {"300 K": [-98, -130, 35, 1], "600 K": [-61, -94, -20, 5], "900 K": [-46, -60, -77, 9]}, "seebeck_coefficient_by_axis_microvolt_per_K": {"a": {"300 K": [-19, 169, 83, 33], "600 K": [-56, 73, 149, 66], "900 K": [-76, -17, 179, 96]}, "b": {"300 K": [-9, 177, 84, 34], "600 K": [-55, 83, 152, 67], "900 K": [-78, -15, 184, 98]}, "c": {"300 K": [-23, 168, 81, 33], "600 K": [-59, 67, 147, 65], "900 K": [-73, -17, 176, 93]}}, "conductivity_over_relaxation_time_1e18_per_ohm_m_s": {"300 K": [0.45, 0.76, 6.0, 46], "600 K": [1.4, 1.3, 5.8, 45], "900 K": [3.0, 2.8, 5.8, 43]}, "conductivity_over_relaxation_time_by_axis_1e18_per_ohm_m_s": {"a": {"300 K": [0.46, 0.76, 6.1, 46], "600 K": [1.4, 1.3, 5.9, 45], "900 K": [3.0, 2.8, 5.9, 43]}, "b": {"300 K": [0.4, 0.71, 5.9, 47], "600 K": [1.3, 1.2, 5.7, 46], "900 K": [2.9, 2.7, 5.8, 44]}, "c": {"300 K": [0.48, 0.79, 6.2, 46], "600 K": [1.5, 1.4, 5.9, 45], "900 K": [3.1, 2.9, 5.9, 42]}}, "undoped_seebeck_coefficient_microvolt_per_K": {"300 K": -61, "600 K": -71, "900 K": -81}, "undoped_seebeck_coefficient_with_scattering_by_density_of_states_microvolt_per_K": {"300 K": -81, "600 K": -56, "900 K": -44}, "undoped_seebeck_coefficient_by_axis_microvolt_per_K": {"a": {"300 K": -61, "600 K": -70, "900 K": -82}, "b": {"300 K": -57, "600 K": -70, "900 K": -84}, "c": {"300 K": -65, "600 K": -72, "900 K": -78}}, "undoped_conductivity_over_relaxation_time_1e18_per_ohm_m_s": {"300 K": 0.51, "600 K": 1.4, "900 K": 3.0}, "undoped_conductivity_over_relaxation_time_by_axis_1e18_per_ohm_m_s": {"a": {"300 K": 0.52, "600 K": 1.5, "900 K": 3.0}, "b": {"300 K": 0.45, "600 K": 1.3, "900 K": 2.9}, "c": {"300 K": 0.55, "600 K": 1.5, "900 K": 3.1}}, "undoped_carriers_of_each_sign_per_cm3": {"300 K": 1.1e+18, "600 K": 4.4e+18, "900 K": 1.3e+19}, "fermi_level_below_the_valence_band_top_eV": {"300 K": [-0.04, 0.01, 0.13, 0.43], "600 K": [-0.09, -0.04, 0.11, 0.42], "900 K": [-0.12, -0.09, 0.07, 0.39]}, "conductivity_mass_in_electron_masses": {"300 K": [0.42, 0.42, 0.47, 0.61], "600 K": [0.46, 0.46, 0.49, 0.63], "900 K": [0.5, 0.5, 0.52, 0.65]}, "seebeck_mass_in_electron_masses": {"300 K": [0.53, 0.54, 0.62, 1.1], "600 K": [0.61, 0.62, 0.68, 1.1], "900 K": [0.71, 0.72, 0.77, 1.1]}, "highest_power_factor_over_relaxation_time_1e10_W_per_m_K2_s": {"300 K": 5.1, "600 K": 20, "900 K": 39}, "doping_at_that_power_factor_per_cm3": {"300 K": 1e+21, "600 K": 1e+21, "900 K": 1e+21}, "seebeck_coefficient_at_that_power_factor_microvolt_per_K": {"300 K": 33, "600 K": 66, "900 K": 96}, "with_a_coefficient_of_at_least_100_microvolt_per_K": {"highest_power_factor_over_relaxation_time_1e10_W_per_m_K2_s": {"300 K": 4.1, "600 K": 16, "900 K": 39}, "doping_at_that_power_factor_per_cm3": {"300 K": 7e+19, "600 K": 3e+20, "900 K": 9e+20}, "seebeck_coefficient_at_that_power_factor_microvolt_per_K": {"300 K": 100, "600 K": 100, "900 K": 101}}, "gap_of_these_bands_eV": 0.01}, "structure": {"cell": {"a": 6.282, "b": 6.355, "c": 12.459}, "sites": [["Cd", "4c", 0, 0.25, 0.1119], ["Sn", "4c", 0, 0.25, 0.619], ["Sb", "4a", 0.758, 0, 0.25], ["As", "4b", 0.25, 0.9909, 0]], "relaxed_in": "r²SCAN+rVV10", "starting_structure": "a calculated one from the Open Quantum Materials Database"}, "ground_state": {"method": "r²SCAN+rVV10", "program": "dft", "energy_above_hull_meV_per_atom": 21, "magnetic_order": "none"}, "notes_on_the_results": {"notes": ["The undoped crystal's own electrons and holes change the coefficient by 10 μV/K or more up to 10¹⁹ per cm³ at 300 K, up to 10¹⁹ at 600 K and up to 10²⁰ at 900 K, and the second set's often at heavier doping and lower temperature too. Those values, of which some even have their sign reversed, hang on the gap, and on giving electrons and holes the same relaxation time. r²SCAN usually makes a gap too narrow. HSE06 gives these bands a gap of 0.01 eV.", "The bands have next to no gap or overlap, against a gap or overlap of under 0.05 eV without spin–orbit coupling. A narrow gap or an overlap can change much with the method, and these results with it.", "Within 0.3 eV of their top, the valence bands have maxima at Γ (one valley) and at Γ (one valley, 0.30 eV lower).", "If the real crystal has a gap, even HSE06 may leave it too narrow or closed, since the structure was relaxed without one, which can move the bonds that set it.", "The highest power factor is sought among the dopings of 10¹⁷ to 10²¹ per cm³ that give the coefficient the carriers' own sign, and leave the Fermi level within 0.5 eV of the gap. At 300, 600 and 900 K it is still rising at one of those limits. At 300, 600 and 900 K its coefficient is under 100 μV/K in size, so the carriers' own conduction of heat would leave a poor thermoelectric.", "The remaining notes are on the crystal's structure and ground state.", "The ground state's bands, in r²SCAN+rVV10, touch or overlap only slightly, and that functional can close a real gap."]}, "run_times": {"this_property": ["r²SCAN single point, 2 runs (8 atoms): 10 s (36 k-points) and 27 s (360 k-points) on 4 vCPUs (AMD EPYC).", "r²SCAN single point with band energies, 2 runs (8 atoms, 200 k-points): 18 s (bands at 169 k-points) and 26 s (bands at 520 k-points) on 16 vCPUs (AMD EPYC).", "r²SCAN single point with band energies, 2 runs (8 atoms, 200 k-points): 17 s (bands at 10 k-points) and 18 s (bands at 14 k-points) on 4 vCPUs (AMD EPYC).", "r²SCAN+SOC single point with band energies, 4 runs (8 atoms, 200 k-points): from 34 s (bands at 32 k-points) to 59 s (bands at 118 k-points) on 16 vCPUs (AMD EPYC), summing to 3.0 min.", "BoltzTraP2, band interpolation and Boltzmann transport (8 atoms, 10 bands, 274 irreducible k-points): 12 s on 4 vCPUs (AMD EPYC).", "BoltzTraP2, band interpolation and search for valleys (8 atoms, 10 bands, 274 irreducible k-points): 10 s on 4 vCPUs (AMD EPYC).", "Together these used 65 vCPU-minutes."]}}